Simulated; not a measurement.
{"series": "dissociative adsorption, as the crystal changes (reaction: AsH₃(g) → AsH₂* + H*; face: (001)-2×1; cover of the other sites: H; site: the two atoms of one dimer)", "what_changes": "the crystal", "about": "These values are gathered from the members' own records, and the series may have further members that aren't given here. A pair of members is compared in the methods that have both. The methods disagree on it if two put it in opposite orders, each by more than any stated margin, and it's otherwise too close to tell if one is within that margin. Signs are counted likewise. A percentage is null where the mean size is within the margin. Agreement between methods doesn't show that they're right.", "quantities": [{"quantity": "the barrier from the lowest earlier minimum on the surface to the saddle, in eV", "methods_and_checks": ["Plane-wave PAW DFT on slabs in the DFT code, with no zero-point terms. A learned potential proposed the structures, r²SCAN+rVV10 converged them, and any other method is a single point on those. This sort of step missed our check against measurements. Against 3 measured activation energies of hydrides' and HCl's sticking on Si(001) and Ge(001), with zero-point terms added and the lowest of our mechanisms for each, r²SCAN+rVV10 was off by 0.33 eV on average (98% of their mean size), and too low in each. On the same structures the error was 0.26 eV (77%) in HSE06-D3(BJ), 0.21 eV (62%) in rev-vdW-DF2, 0.19 eV (57%) in RPBE. An apparent activation energy of sticking is only a rough measure of the saddle's energy from the gas. RPBE has no dispersion term, so can put a state that dispersion binds, as it does a large adsorbed molecule, far too high. The methods' agreement is therefore also counted without it. A value “on a cluster” is a hybrid's on the slab, corrected to the named method on a cluster that is cut from it, and so isn't independent of that hybrid's."], "members": [{"member": "Ge, at the two atoms of one dimer (bare Ge and bare Ge)", "r²SCAN+rVV10": 0.62, "HSE06-D3(BJ)": 0.7, "rev-vdW-DF2": 0.67, "RPBE": 0.67, "ωB97M-V on a cluster": 0.96}, {"member": "Si, at the two atoms of one dimer (bare Si and bare Si)", "r²SCAN+rVV10": 0.47, "CCSD(T) on a cluster": 0.64, "HSE06-D3(BJ)": 0.52, "rev-vdW-DF2": 0.46, "RPBE": 0.45, "ωB97M-V on a cluster": 0.73}], "agreement": {"margin": 0.03, "all methods but RPBE and ωB97M-V on a cluster and CCSD(T) on a cluster": {"on_each_member's_sign": {"agree": 2, "disagree": 0}, "on_each_pair's_order": {"agree": 1, "disagree": 0}}, "all methods": {"on_each_member's_sign": {"agree": 2, "disagree": 0}, "on_each_pair's_order": {"agree": 1, "disagree": 0}}, "HSE06-D3(BJ) against r²SCAN+rVV10": {"on_each_member's_sign": {"agree": 2, "disagree": 0}, "on_each_pair's_order": {"agree": 1, "disagree": 0}, "mean_difference": 0.065, "mean_absolute_difference_as_percent_of_the_mean_size": 11.9, "mean_absolute_difference_in_changes_between_members_as_percent_of_their_mean_size": 20.0}, "rev-vdW-DF2 against r²SCAN+rVV10": {"on_each_member's_sign": {"agree": 2, "disagree": 0}, "on_each_pair's_order": {"agree": 1, "disagree": 0}, "mean_difference": 0.02, "mean_absolute_difference_as_percent_of_the_mean_size": 5.5, "mean_absolute_difference_in_changes_between_members_as_percent_of_their_mean_size": 40.0}, "RPBE against r²SCAN+rVV10": {"on_each_member's_sign": {"agree": 2, "disagree": 0}, "on_each_pair's_order": {"agree": 1, "disagree": 0}, "mean_difference": 0.015, "mean_absolute_difference_as_percent_of_the_mean_size": 6.4, "mean_absolute_difference_in_changes_between_members_as_percent_of_their_mean_size": 46.7}, "ωB97M-V on a cluster against r²SCAN+rVV10": {"on_each_member's_sign": {"agree": 2, "disagree": 0}, "on_each_pair's_order": {"agree": 1, "disagree": 0}, "mean_difference": 0.3, "mean_absolute_difference_as_percent_of_the_mean_size": 55.0, "mean_absolute_difference_in_changes_between_members_as_percent_of_their_mean_size": 53.3}}}, {"quantity": "the largest rise on the whole way from the reactants to the products, any desorption included, in eV", "methods_and_checks": ["Plane-wave PAW DFT on slabs in the DFT code, with no zero-point terms. A learned potential proposed the structures, r²SCAN+rVV10 converged them, and any other method is a single point on those. This sort of step missed our check against measurements. Against 3 measured activation energies of hydrides' and HCl's sticking on Si(001) and Ge(001), with zero-point terms added and the lowest of our mechanisms for each, r²SCAN+rVV10 was off by 0.33 eV on average (98% of their mean size), and too low in each. On the same structures the error was 0.26 eV (77%) in HSE06-D3(BJ), 0.21 eV (62%) in rev-vdW-DF2, 0.19 eV (57%) in RPBE. An apparent activation energy of sticking is only a rough measure of the saddle's energy from the gas. RPBE has no dispersion term, so can put a state that dispersion binds, as it does a large adsorbed molecule, far too high. The methods' agreement is therefore also counted without it. A value “on a cluster” is a hybrid's on the slab, corrected to the named method on a cluster that is cut from it, and so isn't independent of that hybrid's."], "members": [{"member": "Ge, at the two atoms of one dimer (bare Ge and bare Ge)", "r²SCAN+rVV10": 0.62, "HSE06-D3(BJ)": 0.7, "rev-vdW-DF2": 0.67, "RPBE": 0.67, "ωB97M-V on a cluster": 0.96}, {"member": "Si, at the two atoms of one dimer (bare Si and bare Si)", "r²SCAN+rVV10": 0.47, "CCSD(T) on a cluster": 0.64, "HSE06-D3(BJ)": 0.52, "rev-vdW-DF2": 0.46, "RPBE": 0.45, "ωB97M-V on a cluster": 0.73}], "agreement": {"margin": 0.03, "all methods but RPBE and ωB97M-V on a cluster and CCSD(T) on a cluster": {"on_each_member's_sign": {"agree": 2, "disagree": 0}, "on_each_pair's_order": {"agree": 1, "disagree": 0}}, "all methods": {"on_each_member's_sign": {"agree": 2, "disagree": 0}, "on_each_pair's_order": {"agree": 1, "disagree": 0}}, "HSE06-D3(BJ) against r²SCAN+rVV10": {"on_each_member's_sign": {"agree": 2, "disagree": 0}, "on_each_pair's_order": {"agree": 1, "disagree": 0}, "mean_difference": 0.065, "mean_absolute_difference_as_percent_of_the_mean_size": 11.9, "mean_absolute_difference_in_changes_between_members_as_percent_of_their_mean_size": 20.0}, "rev-vdW-DF2 against r²SCAN+rVV10": {"on_each_member's_sign": {"agree": 2, "disagree": 0}, "on_each_pair's_order": {"agree": 1, "disagree": 0}, "mean_difference": 0.02, "mean_absolute_difference_as_percent_of_the_mean_size": 5.5, "mean_absolute_difference_in_changes_between_members_as_percent_of_their_mean_size": 40.0}, "RPBE against r²SCAN+rVV10": {"on_each_member's_sign": {"agree": 2, "disagree": 0}, "on_each_pair's_order": {"agree": 1, "disagree": 0}, "mean_difference": 0.015, "mean_absolute_difference_as_percent_of_the_mean_size": 6.4, "mean_absolute_difference_in_changes_between_members_as_percent_of_their_mean_size": 46.7}, "ωB97M-V on a cluster against r²SCAN+rVV10": {"on_each_member's_sign": {"agree": 2, "disagree": 0}, "on_each_pair's_order": {"agree": 1, "disagree": 0}, "mean_difference": 0.3, "mean_absolute_difference_as_percent_of_the_mean_size": 55.0, "mean_absolute_difference_in_changes_between_members_as_percent_of_their_mean_size": 53.3}}}, {"quantity": "the saddle's energy from the gas, in eV", "methods_and_checks": ["Plane-wave PAW DFT on slabs in the DFT code, with no zero-point terms. A learned potential proposed the structures, r²SCAN+rVV10 converged them, and any other method is a single point on those. This sort of step missed our check against measurements. Against 3 measured activation energies of hydrides' and HCl's sticking on Si(001) and Ge(001), with zero-point terms added and the lowest of our mechanisms for each, r²SCAN+rVV10 was off by 0.33 eV on average (98% of their mean size), and too low in each. On the same structures the error was 0.26 eV (77%) in HSE06-D3(BJ), 0.21 eV (62%) in rev-vdW-DF2, 0.19 eV (57%) in RPBE. An apparent activation energy of sticking is only a rough measure of the saddle's energy from the gas. RPBE has no dispersion term, so can put a state that dispersion binds, as it does a large adsorbed molecule, far too high. The methods' agreement is therefore also counted without it. A value “on a cluster” is a hybrid's on the slab, corrected to the named method on a cluster that is cut from it, and so isn't independent of that hybrid's."], "members": [{"member": "Ge, at the two atoms of one dimer (bare Ge and bare Ge)", "r²SCAN+rVV10": -0.12, "HSE06-D3(BJ)": -0.2, "rev-vdW-DF2": 0.06, "RPBE": 0.45, "ωB97M-V on a cluster": 0.13}, {"member": "Si, at the two atoms of one dimer (bare Si and bare Si)", "r²SCAN+rVV10": -0.34, "CCSD(T) on a cluster": -0.17, "HSE06-D3(BJ)": -0.48, "rev-vdW-DF2": -0.25, "RPBE": 0.14, "ωB97M-V on a cluster": -0.16}], "agreement": {"margin": 0.03, "all methods but RPBE and ωB97M-V on a cluster and CCSD(T) on a cluster": {"on_each_member's_sign": {"agree": 1, "disagree": 1}, "on_each_pair's_order": {"agree": 1, "disagree": 0}}, "all methods": {"on_each_member's_sign": {"agree": 0, "disagree": 2}, "on_each_pair's_order": {"agree": 1, "disagree": 0}}, "HSE06-D3(BJ) against r²SCAN+rVV10": {"on_each_member's_sign": {"agree": 2, "disagree": 0}, "on_each_pair's_order": {"agree": 1, "disagree": 0}, "mean_difference": -0.11, "mean_absolute_difference_as_percent_of_the_mean_size": 47.8, "mean_absolute_difference_in_changes_between_members_as_percent_of_their_mean_size": 27.3}, "rev-vdW-DF2 against r²SCAN+rVV10": {"on_each_member's_sign": {"agree": 1, "disagree": 1}, "on_each_pair's_order": {"agree": 1, "disagree": 0}, "mean_difference": 0.135, "mean_absolute_difference_as_percent_of_the_mean_size": 58.7, "mean_absolute_difference_in_changes_between_members_as_percent_of_their_mean_size": 40.9}, "RPBE against r²SCAN+rVV10": {"on_each_member's_sign": {"agree": 0, "disagree": 2}, "on_each_pair's_order": {"agree": 1, "disagree": 0}, "mean_difference": 0.525, "mean_absolute_difference_as_percent_of_the_mean_size": 228.3, "mean_absolute_difference_in_changes_between_members_as_percent_of_their_mean_size": 40.9}, "ωB97M-V on a cluster against r²SCAN+rVV10": {"on_each_member's_sign": {"agree": 1, "disagree": 1}, "on_each_pair's_order": {"agree": 1, "disagree": 0}, "mean_difference": 0.215, "mean_absolute_difference_as_percent_of_the_mean_size": 93.5, "mean_absolute_difference_in_changes_between_members_as_percent_of_their_mean_size": 31.8}}}, {"quantity": "the adsorption energy, in eV", "methods_and_checks": ["Plane-wave PAW DFT on slabs in the DFT code, with no zero-point terms. A learned potential proposed the structures, r²SCAN+rVV10 converged them, and any other method is a single point on those. This sort of step missed our check against measurements. Against 3 measured activation energies of hydrides' and HCl's sticking on Si(001) and Ge(001), with zero-point terms added and the lowest of our mechanisms for each, r²SCAN+rVV10 was off by 0.33 eV on average (98% of their mean size), and too low in each. On the same structures the error was 0.26 eV (77%) in HSE06-D3(BJ), 0.21 eV (62%) in rev-vdW-DF2, 0.19 eV (57%) in RPBE. An apparent activation energy of sticking is only a rough measure of the saddle's energy from the gas. RPBE has no dispersion term, so can put a state that dispersion binds, as it does a large adsorbed molecule, far too high. The methods' agreement is therefore also counted without it. A value “on a cluster” is a hybrid's on the slab, corrected to the named method on a cluster that is cut from it, and so isn't independent of that hybrid's."], "members": [{"member": "Ge, at the two atoms of one dimer (bare Ge and bare Ge)", "r²SCAN+rVV10": -0.74, "HSE06-D3(BJ)": -0.9, "rev-vdW-DF2": -0.61, "RPBE": -0.22, "ωB97M-V on a cluster": -0.83}, {"member": "Si, at the two atoms of one dimer (bare Si and bare Si)", "r²SCAN+rVV10": -0.81, "CCSD(T) on a cluster": -0.8, "HSE06-D3(BJ)": -1.0, "rev-vdW-DF2": -0.7, "RPBE": -0.31, "ωB97M-V on a cluster": -0.89}], "agreement": {"margin": 0.03, "all methods but RPBE and ωB97M-V on a cluster and CCSD(T) on a cluster": {"on_each_member's_sign": {"agree": 2, "disagree": 0}, "on_each_pair's_order": {"agree": 1, "disagree": 0}}, "all methods": {"on_each_member's_sign": {"agree": 2, "disagree": 0}, "on_each_pair's_order": {"agree": 1, "disagree": 0}}, "HSE06-D3(BJ) against r²SCAN+rVV10": {"on_each_member's_sign": {"agree": 2, "disagree": 0}, "on_each_pair's_order": {"agree": 1, "disagree": 0}, "mean_difference": -0.175, "mean_absolute_difference_as_percent_of_the_mean_size": 22.6, "mean_absolute_difference_in_changes_between_members_as_percent_of_their_mean_size": 42.9}, "rev-vdW-DF2 against r²SCAN+rVV10": {"on_each_member's_sign": {"agree": 2, "disagree": 0}, "on_each_pair's_order": {"agree": 1, "disagree": 0}, "mean_difference": 0.12, "mean_absolute_difference_as_percent_of_the_mean_size": 15.5, "mean_absolute_difference_in_changes_between_members_as_percent_of_their_mean_size": 28.6}, "RPBE against r²SCAN+rVV10": {"on_each_member's_sign": {"agree": 2, "disagree": 0}, "on_each_pair's_order": {"agree": 1, "disagree": 0}, "mean_difference": 0.51, "mean_absolute_difference_as_percent_of_the_mean_size": 65.8, "mean_absolute_difference_in_changes_between_members_as_percent_of_their_mean_size": 28.6}, "ωB97M-V on a cluster against r²SCAN+rVV10": {"on_each_member's_sign": {"agree": 2, "disagree": 0}, "on_each_pair's_order": {"agree": 1, "disagree": 0}, "mean_difference": -0.085, "mean_absolute_difference_as_percent_of_the_mean_size": 11.0, "mean_absolute_difference_in_changes_between_members_as_percent_of_their_mean_size": 14.3}}}, {"quantity": "the reaction energy, in eV", "methods_and_checks": ["Plane-wave PAW DFT on slabs in the DFT code, with no zero-point terms. A learned potential proposed the structures, r²SCAN+rVV10 converged them, and any other method is a single point on those. This sort of step missed our check against measurements. Against 3 measured activation energies of hydrides' and HCl's sticking on Si(001) and Ge(001), with zero-point terms added and the lowest of our mechanisms for each, r²SCAN+rVV10 was off by 0.33 eV on average (98% of their mean size), and too low in each. On the same structures the error was 0.26 eV (77%) in HSE06-D3(BJ), 0.21 eV (62%) in rev-vdW-DF2, 0.19 eV (57%) in RPBE. An apparent activation energy of sticking is only a rough measure of the saddle's energy from the gas. RPBE has no dispersion term, so can put a state that dispersion binds, as it does a large adsorbed molecule, far too high. The methods' agreement is therefore also counted without it. A value “on a cluster” is a hybrid's on the slab, corrected to the named method on a cluster that is cut from it, and so isn't independent of that hybrid's."], "members": [{"member": "Ge, at the two atoms of one dimer (bare Ge and bare Ge)", "r²SCAN+rVV10": -1.92, "HSE06-D3(BJ)": -2.02, "rev-vdW-DF2": -1.54, "RPBE": -1.18, "ωB97M-V on a cluster": -2.01}, {"member": "Si, at the two atoms of one dimer (bare Si and bare Si)", "r²SCAN+rVV10": -2.63, "CCSD(T) on a cluster": -2.64, "HSE06-D3(BJ)": -2.72, "rev-vdW-DF2": -2.41, "RPBE": -2.02, "ωB97M-V on a cluster": -2.71}], "agreement": {"margin": 0.03, "all methods but RPBE and ωB97M-V on a cluster and CCSD(T) on a cluster": {"on_each_member's_sign": {"agree": 2, "disagree": 0}, "on_each_pair's_order": {"agree": 1, "disagree": 0}}, "all methods": {"on_each_member's_sign": {"agree": 2, "disagree": 0}, "on_each_pair's_order": {"agree": 1, "disagree": 0}}, "HSE06-D3(BJ) against r²SCAN+rVV10": {"on_each_member's_sign": {"agree": 2, "disagree": 0}, "on_each_pair's_order": {"agree": 1, "disagree": 0}, "mean_difference": -0.095, "mean_absolute_difference_as_percent_of_the_mean_size": 4.2, "mean_absolute_difference_in_changes_between_members_as_percent_of_their_mean_size": 1.4}, "rev-vdW-DF2 against r²SCAN+rVV10": {"on_each_member's_sign": {"agree": 2, "disagree": 0}, "on_each_pair's_order": {"agree": 1, "disagree": 0}, "mean_difference": 0.3, "mean_absolute_difference_as_percent_of_the_mean_size": 13.2, "mean_absolute_difference_in_changes_between_members_as_percent_of_their_mean_size": 22.5}, "RPBE against r²SCAN+rVV10": {"on_each_member's_sign": {"agree": 2, "disagree": 0}, "on_each_pair's_order": {"agree": 1, "disagree": 0}, "mean_difference": 0.675, "mean_absolute_difference_as_percent_of_the_mean_size": 29.7, "mean_absolute_difference_in_changes_between_members_as_percent_of_their_mean_size": 18.3}, "ωB97M-V on a cluster against r²SCAN+rVV10": {"on_each_member's_sign": {"agree": 2, "disagree": 0}, "on_each_pair's_order": {"agree": 1, "disagree": 0}, "mean_difference": -0.085, "mean_absolute_difference_as_percent_of_the_mean_size": 3.7, "mean_absolute_difference_in_changes_between_members_as_percent_of_their_mean_size": 1.4}}}]}